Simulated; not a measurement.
{"formula": "LiTl3In2I6", "space_group": "C2/m", "property": "electric field gradients and quadrupole couplings", "method": {"name": "r²SCAN+rVV10", "program": "dft", "known_error": "In our tests on 74 crystals, 83 quadrupole couplings of various elements lay typically 10% from the measured ones, and within 25% four times in five, though small ones can be far off."}, "notes": ["The gradients are for atoms at rest. Vzz is the tensor's principal value of largest size. A coupling is the size of eQVzz/h, for the isotope's tabulated quadrupole moment Q (Stone, IAEA, INDC(NDS)-0833, 2021). A site's number counts its element's sites in the structure's order.", "Spin–orbit coupling is left out, which can move the gradients at and beside Tl, In and I. In our tests it moved some heavy elements' by next to nothing, and Bi's in Bi₂Se₃ by over half.", "We haven't compared a gradient at Tl1 and Tl2 with measurement, so the known error doesn't cover it.", "The remaining notes are on the crystal's structure and ground state.", "Without spin–orbit coupling, the gap in r²SCAN+rVV10 of a halide of Tl or Pb is typically about 10% too narrow.", "With spin–orbit coupling a gap in r²SCAN+rVV10 is usually too narrow, so it needn't be nearer the real one than the gap without."], "caution": "Some of these results are doubtful; see the notes after them.", "values": {"sites": {"Li": {"Vzz_1e21_V_per_m2": 0.043, "asymmetry": 0.06, "isotope": "7Li", "quadrupole_coupling_size_MHz": 0.042, "highest_NQR_line_MHz": 0.021}, "Tl1": {"Vzz_1e21_V_per_m2": -6.63, "asymmetry": 0.38}, "Tl2": {"Vzz_1e21_V_per_m2": -3.04, "asymmetry": 0.9}, "In": {"Vzz_1e21_V_per_m2": 0.96, "asymmetry": 0.72, "isotope": "115In", "quadrupole_coupling_size_MHz": 18.0, "highest_NQR_line_MHz": 2.87}, "I1": {"Vzz_1e21_V_per_m2": -3.86, "asymmetry": 0.48, "Vzz_axis": "along its bonds to Li and Tl", "isotope": "127I", "quadrupole_coupling_size_MHz": 64.2, "highest_NQR_line_MHz": 18.5}, "I2": {"Vzz_1e21_V_per_m2": -3.11, "asymmetry": 0.71, "Vzz_axis": "at 19° to its shortest bond (to Li)", "isotope": "127I", "quadrupole_coupling_size_MHz": 51.7, "highest_NQR_line_MHz": 14.3}}}, "structure": {"cell": {"a": 8.444, "b": 14.018, "c": 8.281, "beta": 108.71}, "sites": [["Li", "2a", 0, 0, 0], ["Tl", "2d", 0, 0.5, 0.5], ["Tl", "4h", 0, 0.1805, 0.5], ["In", "4g", 0, 0.3392, 0], ["I", "4i", 0.222, 0, 0.7438], ["I", "8j", 0.2212, 0.1522, 0.2201]], "relaxed_in": "r²SCAN+rVV10", "starting_structure": "a calculated one from the Alexandria database"}, "ground_state": {"method": "r²SCAN+rVV10", "program": "dft", "energy_above_hull_meV_per_atom": 45, "magnetic_order": "none"}, "notes_on_the_results": {"notes": ["By Löwdin's projections, I1's p orbital along the axis of Vzz holds 1.82 electrons, and the two across it 1.73 each on average; I2's p orbital along the axis of Vzz holds 1.81 electrons, and the two across it 1.74 each on average. These counts move charge from anions to cations, so they compare only between sites with like neighbours, and to about 0.03 electron. In our tests an imbalance of under 0.2 electron followed the gradient poorly.", "Where the asymmetry is near 1, Vzz's sign and axis say little."]}, "run_times": {"this_property": ["r²SCAN+rVV10 single point with electric field gradients (12 atoms, 84 k-points): 20 s on 16 vCPUs (Intel Xeon).", "r²SCAN+rVV10 single point (12 atoms, 84 k-points): 25 s on 16 vCPUs (Intel Xeon).", "Together these used 12 vCPU-minutes."]}}